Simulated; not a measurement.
{"material": "amorphous Sn₅₂In₂₆Ga₂₂ oxide", "nominal_atomic_percent": {"Ga": 7.97, "In": 9.42, "O": 63.77, "Sn": 18.84}, "how_its_cells_were_made": "The learned potential PET-MAD-S 1.6 cooled 6 melts of about 101 atoms (starting temperature 3500 to 4000 K) at 78 to 250 K/ps, with its pressure corrected to DFT's, to 45% of their starting temperature, and then to 300 K in a few ps. VASP, in r²SCAN+rVV10 without spin, then relaxed each glass's atoms and volume at 0 K. Springs kept the hot anions from pairing. So fast a quench leaves more disorder than a real glass has, and the composition may really crystallise or unmix.", "cell": "Number 6 of 6. One cell's values scatter about the glass's.", "atoms_in_the_cell": {"Ga": 8, "In": 10, "O": 65, "Sn": 19}, "structure": {"method": "A learned potential's quench, last relaxed in r²SCAN+rVV10 by our DFT code.", "cubic_cell_side_angstrom": 10.895, "positions_angstrom": {"Ga": [[9.44, 4.52, 5.87], [6.86, 10.41, 1.88], [1.51, 3.61, 4.84], [5.14, 10.51, 8.29], [3.35, 8.69, 6.83], [3.36, 5.08, 9.25], [9.39, 2.6, 10.63], [6.92, 4.45, 10.32]], "In": [[0.85, 4.17, 8.09], [0.45, 7.57, 6.19], [8.15, 1.85, 4.93], [0.64, 9.75, 8.82], [8.89, 9.52, 3.85], [10.41, 5.52, 10.89], [5.13, 2.57, 1.06], [1.57, 1.85, 10.22], [7.82, 7.48, 1.26], [4.86, 3.31, 4.52]], "O": [[10.46, 6.19, 4.98], [5.38, 5.79, 5.07], [0.5, 0.56, 7.33], [8.86, 0.17, 6.3], [4.39, 1.22, 4.06], [4.84, 9.36, 9.68], [4.27, 7.16, 2.8], [1.35, 4.8, 3.37], [4.95, 8.96, 4.76], [7.05, 0.18, 4.15], [3.19, 4.13, 5.46], [5.61, 0.52, 1.04], [8.38, 5.6, 6.8], [7.36, 6.2, 3.02], [10.54, 1.07, 0.18], [8.29, 1.37, 9.72], [1.4, 7.93, 3.21], [6.49, 10.41, 7.07], [2.7, 8.59, 0.55], [3.18, 1.48, 0.82], [7.36, 8.17, 8.42], [4.6, 1.03, 9.21], [9.44, 10.28, 8.68], [3.93, 10.42, 6.84], [3.85, 3.36, 2.59], [5.83, 7.2, 0.39], [9.98, 0.83, 4.13], [4.7, 7.53, 7.36], [2.29, 5.68, 7.74], [9.05, 2.67, 1.64], [2.15, 10.78, 9.85], [0.9, 6.6, 1.15], [10.71, 2.54, 9.0], [8.78, 10.8, 1.91], [2.75, 7.43, 5.49], [6.8, 5.8, 9.12], [1.26, 2.25, 2.37], [7.77, 8.35, 5.28], [3.82, 6.8, 9.71], [8.92, 6.96, 10.5], [8.74, 4.21, 10.16], [6.61, 4.13, 1.22], [2.73, 3.23, 8.95], [2.33, 10.23, 4.64], [10.67, 9.22, 10.69], [9.57, 5.33, 1.95], [3.64, 10.1, 2.33], [6.97, 8.79, 2.77], [9.81, 8.12, 2.41], [1.69, 1.77, 4.8], [7.42, 9.44, 0.25], [6.73, 3.03, 3.75], [10.57, 9.27, 5.16], [3.34, 5.0, 0.45], [0.9, 10.61, 2.27], [9.2, 3.7, 4.24], [10.62, 5.72, 8.81], [8.7, 2.79, 6.74], [5.5, 3.33, 9.97], [4.69, 4.68, 7.87], [1.66, 8.62, 7.52], [5.36, 2.08, 6.39], [9.79, 8.01, 7.54], [0.29, 3.86, 6.17], [0.86, 3.77, 0.18]], "Sn": [[2.13, 3.99, 1.72], [10.88, 6.38, 3.06], [0.79, 8.73, 1.42], [9.47, 1.34, 7.87], [5.67, 7.48, 9.23], [3.78, 10.46, 0.22], [8.71, 6.5, 8.51], [9.01, 10.47, 10.65], [8.26, 9.29, 7.03], [6.26, 7.4, 4.21], [8.01, 4.24, 2.69], [0.59, 0.13, 5.4], [10.38, 1.25, 2.22], [3.19, 8.6, 3.74], [3.89, 6.94, 0.85], [3.86, 5.84, 6.39], [2.64, 0.84, 3.09], [5.38, 0.04, 5.36], [4.71, 2.71, 8.19]]}}, "density": {"method": "The volume that VASP's r²SCAN+rVV10 gave after the learned potential's quench.", "known_error": "It was 4% from the measured density (root mean square) in 45 oxide glasses and dense films.", "g_per_cm3": 6.42}, "thermal_conductivity": {"method": "Calculated by the harmonic theory of Allen and Feldman, in r²SCAN+rVV10 without spin, by our plane-wave PAW DFT code. That relaxed the cell's atoms again at its volume, to 0.003 eV/Å, and found its force constants by perturbation theory, at 500 eV and Γ. They were interpolated to 4×4×4 wavevectors, with the long-ranged forces of the Born charges. A mode's diffusivity sums its couplings to the others by the heat flux, and we gave that sum's delta function a Gaussian's standard deviation of 1.1 meV, which is four spacings of the lower half of the modes. The modes have Bose–Einstein statistics, and the structure is frozen at every temperature. Anharmonicity, the long free paths of sound waves, any electrons' heat and a film's interfaces are left out.", "known_error": "It usually reads low, and it failed its check on films. For about 55 bulk oxide glasses at room temperature, it gave a median 0.8 of the measured value, and 0.65 to 1.1 for eight in ten. About a quarter of those were measured as diffusivities, which we multiplied by our own heat capacities. For 19 oxide and nitride films the median was 0.8 too, but that range was 0.5 to 1.6, and it predicted the changes between one laboratory's films no better than assuming none. In–Zn and In–Ga–Zn oxides read 0.45 to 0.75, and no oxide of Hf or Zr could be checked. Other temperatures are nearly unchecked, and the cold values can be much lower still, as Si₃N₄'s was at 100 K.", "at_300_k_w_per_m_k": 0.784, "along_x_y_and_z_at_300_k_w_per_m_k": [0.722, 0.804, 0.826], "by_temperature_w_per_m_k": {"100 K": 0.416, "150 K": 0.559, "200 K": 0.66, "250 K": 0.733, "300 K": 0.784, "400 K": 0.848, "500 K": 0.883, "600 K": 0.904}}, "dielectric_response": {"method": "Perturbation theory in r²SCAN+rVV10 by our DFT code, on a shifted 2×2×2 mesh, with the ions' part from the harmonic modes at Γ. One soft mode can dominate that part in a cell.", "known_error": "These weren't themselves checked against measurements. In 356 oxide cells both constants were a median 2% above those of a method in VASP, whose static constant erred by about 25% against measured oxides. That one was 1.6 to 1.8 times too high for five of nine films with much La or Zr, and only 0.4 to 0.6 of the four highest measured constants, those of Nb₂O₅, SrTa₂O₆, LaLuO₃ and a bismuth borate.", "electronic_dielectric_constant": 4.24, "static_dielectric_constant": 13.7, "mean_born_charges_e": {"Ga": 2.96, "In": 3.34, "O": -2.08, "Sn": 4.11}}, "notes_on_the_results": {"remarks": ["1 of the 6 melts showed Bragg peaks at first, and ended amorphous only when cooled again, faster."]}, "run_times": ["r²SCAN+rVV10 relaxation, perturbation theory with a field and Allen–Feldman sums in our DFT code (102 atoms): 648 s on 16 vCPUs (AMD EPYC)."]}